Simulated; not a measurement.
{"formula": "KAcSn2Cl8", "space_group": "P-1", "property": "Mössbauer parameters", "of": {"nucleus": "119Sn"}, "method": {"name": "r²SCAN+rVV10", "program": "dft", "known_error": "In our tests its isomer shifts missed 27 measured ones by 0.12 mm/s on average, and its splittings were typically a quarter off, and too large for tin(II)."}, "notes": ["The parameters are for atoms at rest. Velocities are for the γ ray of 23.87 keV. The splitting has the sign of eQVzz, for the excited level's tabulated quadrupole moment Q of −132 mb (Stone, IAEA, INDC(NDS)-0833, 2021).", "The isomer shift is against CaSnO₃ or SnO₂, from the density at the nucleus by a straight line that is fitted to the measured shifts of 27 sites. How well it ranks similar crystals hasn't been tested.", "Spin–orbit coupling is left out, which can move the gradients at and beside Sn. In our tests it moved some heavy elements' by next to nothing, and Bi's in Bi₂Se₃ by over half.", "The remaining notes are on the crystal's structure and ground state.", "The gap of a halide in r²SCAN+rVV10 is typically 25 to 35% too narrow, by our tests."], "structure": {"cell": {"a": 6.016, "b": 6.854, "c": 9.271, "alpha": 87.05, "beta": 84.28, "gamma": 89.86}, "sites": [["K", "1a", 0, 0, 0], ["Ac", "1b", 0, 0, 0.5], ["Sn", "2i", 0.5307, 0.5009, 0.2377], ["Cl", "2i", 0.2276, 0.8107, 0.256], ["Cl", "2i", 0.2839, 0.8797, 0.7206], ["Cl", "2i", 0.2583, 0.3617, 0.4642], ["Cl", "2i", 0.2688, 0.355, 0.075]], "relaxed_in": "r²SCAN+rVV10", "starting_structure": "a calculated one from the Alexandria database"}, "values": {"sites": {"Sn": {"isomer_shift_mm_per_s": 3.93, "quadrupole_splitting_mm_per_s": 1.15, "Vzz_1e21_V_per_m2": -13.8, "asymmetry": 0.16, "Vzz_axis": "at 21° to its shortest bond (to Cl)"}}}, "ground_state": {"method": "r²SCAN+rVV10", "program": "dft", "energy_above_hull_meV_per_atom": 96, "magnetic_order": "none"}, "notes_on_the_results": {"notes": ["By Löwdin's projections, Sn's valence shell holds 1.89 s and 1.36 p electrons, of which the p orbital along the axis of Vzz holds 0.52 electrons, and the two across it 0.42 each on average. These counts move charge from anions to cations, so they compare only between sites with like neighbours, and to about 0.03 electron. In our tests an imbalance of under 0.2 electron followed the gradient poorly. In a few test crystals an s electron was worth about +3.6 mm/s of shift, and a p electron −0.4."]}, "run_times": {"this_property": ["r²SCAN+rVV10 single point with electric field gradients (12 atoms, 96 k-points): 17 s on 16 vCPUs (Intel Xeon).", "r²SCAN+rVV10 single point (12 atoms, 96 k-points): 46 s on 16 vCPUs (Intel Xeon).", "Together these used 17 vCPU-minutes."]}}